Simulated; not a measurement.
{"film": "amorphous InGaZnO₄ (cooled at 3 K/ps)", "defect": "one added H", "series": "Added H atoms in amorphous InGaZnO₄ (cooled at 3 K/ps), from site to site", "method": "Plane-wave PAW DFT in our DFT code, at the one k-point (¼, ¼, ¼) and at the film's own fixed lattice. r²SCAN found the structures, with the middle of a smooth cutoff at 330 eV in the searches and then at 540 eV. HSE06, DD-PBE0 and HISS are single points at those structures, at 510 eV. DD-PBE0 has 1/ε∞ = 0.275 of exact exchange, by the film's calculated ε∞, and HISS is a double range-separated hybrid. An even number of electrons was relaxed without spin, and then tested for a lower magnetic state in r²SCAN, but in the hybrids only at saddles with a narrow gap. \"HSE06, relaxed\" is no single point, but has each structure converged again in HSE06. At each charge DFT relaxed starting structures about the site, and for a full shell that stayed there a learned potential proposed more. The lowest form at the site was taken, which needn't be the lowest in the cell. Where hops were searched, it then settled, step by step, into any lower minimum that it reaches with its electrons kept, either over less than 0.2 eV or, if that minimum is no hop away, by a way no higher than its lowest hop. Values are for the settled form unless they say otherwise. H was searched throughout one sphere, of radius 3.5 Å about an O, so its forms lie at different places. At +1 it's a hydroxyl. At −1 it was searched as H⁻ on metal, and separately as a hydroxyl beside two electrons that metals trap within 4.2 Å of the H, and a level takes the lower of those in each method unless it says otherwise. That second search mostly began by drawing two metals together as the O between them made way. It had no learned potential, hops or settling, so how fast its form arises is unknown, and charge 0 wasn't started from it. A hop moves an O or H by over 1.5 Å to another site, or changes what an H is bonded to. It keeps any trapped electrons at every minimum and saddle on its way, and in r²SCAN has a barrier back of at least 0.15 eV. Its barrier is r²SCAN's highest saddle over the start, with no zero-point energy or correction for images. Where it has several, those within 0.1 eV of that one were tested too, and some lower ones, as where its prefactor is large. Its rate adds the waiting time over any of them that lengthens the wait by a quarter or more in some method. An untested one may still be the slowest. A rate is along that one way, and counts no time in any minimum but the start. A hop's end may fall further. A single hop may be undone, so these aren't the activation energies of diffusion. Climbing-image nudged elastic bands (NEBs) ran towards the likeliest neighbouring minima. A saddle was sought at each hump, and any that converged was relaxed down both sides, until saddles, or NEBs with no hump, joined the two ends, or a few rounds had run. The lowest hops found are given, with each sort of end in turn. Rates are from harmonic transition-state theory with quantum modes and no thermal expansion, times Skodje and Truhlar's tunnelling factor for a parabolic barrier. A prefactor is one saddle's rate divided by exp(−barrier/kT), so it includes the zero-point energy, which the barrier leaves out. Every method's rate has r²SCAN's prefactor, in which any other mode within 15 cm⁻¹ of zero counts as 15. The modes are the whole cell's, at the lower cutoff. Structures and charges are r²SCAN's. In, Ga and Zn count as bonded to O within 2.65, 2.35 and 2.5 Å, and to H within 2.45, 2.2 and 2.25. A bond to O is broken or made if it passes that by 0.15 Å on both sides. Coordinates are in Å from the O, the vacant site, the H or the middle of two H.", "film's_making": "The film is modelled by 8 cubic, periodic and stoichiometric cells of 168 atoms, with no surface and no hydrogen of their own. A learned potential cooled each from a melt, at 3 K/ps from 1,900 to 700 K, at no pressure. r²SCAN relaxed the cells to zero pressure, though a cube keeps a shear stress of about 1 GPa, and aged them: it put a vacancy (neutral, and +2) or a proton at each O, or a hydride beside each metal atom, relaxed, undid that and relaxed again, and kept any form that was over 0.04 eV lower with no O–O or metal–metal bond. A wider search can still find lower ones. A sputtered or ALD film isn't made so, and its structure may differ.", "known_errors": "At 34 sites r²SCAN's search was repeated with twice the effort and another seed. Of their 50 lowest barriers, 37 stayed within 0.05 eV. The rest moved by a median of 24%, and three several-fold, mostly as the defect began in another form. At the full cutoff and with opposite finite differences, 12 hops' r²SCAN prefactors moved by 0.08 of a decade (root mean square; 20%), but the harmonic approximation itself wasn't tested. Converged again in cells eight times as large, in r²SCAN at the lower cutoff, 61 barriers moved by 0.10 eV (root mean square; 12% of their mean), and most where the defect rearranges the film widely. Nine more had saddles whose filled level lay over r²SCAN's conduction edge or within 0.3 eV of it, and at least four of those ionised. Even with their electrons kept at the defect, the nine fell by 25% on average (17% in HSE06 at those structures), and two by over 75%. At the same structures, 31 r²SCAN barriers differed in VASP by 0.05 eV (root mean square; 6%). Against the RPA at the same structures, 36 barriers of defects with H were on average 12% lower in r²SCAN, and 7 to 8% in HSE06 and DD-PBE0, while HISS's scattered by 12%. For 24 of bare vacancies, the root mean square difference was 5% in HSE06 and DD-PBE0, 10% in r²SCAN and 14% in HISS. ", "lab_check": "We found no measurement of single hops in a film, or of H⁻'s, so only H⁺'s long-range diffusion was tested. For H⁺ in crystalline In₂O₃, HSE06's diffusivity at 450 °C was 6 times the measured one, within our bar of 30 times, but its activation energy was 44% (0.21 eV) too high, which misses our bar of 25%. In amorphous InGaZnO₄, HSE06's diffusivity (a geometric mean of eight cells) was off from four measured ones by a factor of 12 (from the logarithms' root mean square), within the bar of 30, being about 12 times too low at 100 °C and 19 times too high at 400. Its activation energy was 54% (0.44 eV) over the slope through those four, which misses the bar of 25%, and the other methods' were 46 to 68% over. The search was widened after the first comparison, in which HSE06 had a factor of 14 and 61%. The four are from one study, by way of a later paper's figure, of films rich in H whose ratio we took to be 1:1:1, and don't lie on one line: deuterium's slope up to 200 °C is 0.89 eV, and H's from 300 °C is 1.29. In crystalline ZnO, where we set no bar as measured slopes disagree, HSE06's diffusivity at 300 °C was about 85 times two measured ones, which traps may lower. Models of films' anneals and transistors' drift that were built on like calculations have missed their tests against measurements.", "cell": {"atoms": "In24 Ga24 Zn24 O96", "side_Å": 12.88, "film's_density_g/cm³": 5.88}, "site": "cell 5, site 91, an O that was chosen at random, apart from its cell's others", "charges": [{"charge": "+1", "start": {"hydrogen_is": "a hydroxyl", "hydrogen": [{"nearest_O_Å": 0.973, "next_O_Å": 2.37, "between_those_O_Å": 3.26, "nearest_O's_metals": "Zn at 2.05 Å (5 O), Zn at 2.08 Å (5 O), In at 2.34 Å (5 O)", "Bader_charge_e": 0.58}]}, "search": "18 relaxations at neighbouring places, 56 NEBs and 66 saddles, after pooling with another search in this cell", "hops": [{"hop": "the proton moves to another O", "saddles_on_the_way": 5, "at_the_highest": "H turns on its O", "H_moves_Å": [5.21], "film's_change": {"furthest_move": "Zn by 1.27 Å", "move_over_0.5_Å": "2 Zn and 1 O", "bonds_broken": "2 Zn–O", "bonds_made": "2 Zn–O"}, "saddle": {"its_unstable_mode_moves_most": "H", "hydrogen": [{"nearest_O_Å": 0.965, "next_O_Å": 2.18, "between_those_O_Å": 3.09, "nearest_O's_metals": "Ga at 1.86 Å (4 O), Zn at 1.94 Å (4 O)", "Bader_charge_e": 0.58}], "atoms_within_3.5_Å_of_the_moving_H_xyz": "H 0.00 0.00 0.00; O -0.15 -0.83 0.46; O 0.81 1.28 -1.58; O 1.50 1.61 0.96; Ga 1.23 -2.05 0.24; Zn -1.51 -0.54 1.82; Ga 2.26 0.74 -0.50; Zn -0.45 0.01 -2.51; Zn 0.09 2.64 0.08; O -2.16 -0.06 -1.72; O 2.44 -1.08 -0.76; O -1.78 2.45 0.30; Ga -2.82 1.09 -0.51; O -0.76 1.05 2.81; O -3.19 0.25 1.11; In 1.43 1.12 2.95; O 0.54 -3.33 -0.85", "imaginary_wavenumber_cm⁻¹": 188}, "end": {"hydrogen_is": "a hydroxyl", "hydrogen": [{"nearest_O_Å": 0.977, "next_O_Å": 1.99, "between_those_O_Å": 2.8, "nearest_O's_metals": "Ga at 1.87 Å (4 O), Zn at 1.95 Å (4 O)", "Bader_charge_e": 0.61}]}, "end_over_the_start_eV": {"r²SCAN": 0.63, "HSE06": 0.58, "DD-PBE0": 0.57, "HISS": 0.5, "HSE06, relaxed": 0.58}, "barrier_eV": {"r²SCAN": 0.9, "HSE06": 0.85, "DD-PBE0": 0.83, "HISS": 0.74, "HSE06, relaxed": 0.85}, "barrier's_range_across_methods": {"eV": 0.16, "percent_of_their_mean": 19}, "repeats": [{"method": "Exact exchange with RPA correlation in our DFT code, on r²SCAN's orbitals, with a screening cutoff of 200 eV and at the same k-point and structures. The program warns of so coarse a mesh, but in one InGaZnO₄ cell a 2×2×2 one moved a level and two barriers by under 0.01 eV (about 1% of a barrier).", "barrier_eV": 0.91}], "zero-point_change_eV": 0.03, "other_saddles_that_slow_it": [{"over_r²SCAN's_highest_eV": {"r²SCAN": -0.07, "HSE06": -0.06, "DD-PBE0": -0.04, "HISS": 0.0}, "imaginary_wavenumber_cm⁻¹": 94, "zero-point_change_eV": 0.03, "prefactor_THz": {"100 °C": 1.7, "250 °C": 2.0, "400 °C": 2.2}}], "rates": {"100 °C": {"prefactor_THz": 5.7, "log10_of_the_rate_per_second": {"r²SCAN": 0.5, "HSE06": 1.1, "DD-PBE0": 1.3, "HISS": 2.1, "HSE06, relaxed": 1.1}, "range_in_decades": 1.6, "H's_rate_over_D's": 1.1}, "250 °C": {"prefactor_THz": 7.4, "log10_of_the_rate_per_second": {"r²SCAN": 4.0, "HSE06": 4.4, "DD-PBE0": 4.5, "HISS": 5.0, "HSE06, relaxed": 4.4}, "range_in_decades": 1.1, "H's_rate_over_D's": 1.1}, "400 °C": {"prefactor_THz": 8.3, "log10_of_the_rate_per_second": {"r²SCAN": 5.9, "HSE06": 6.2, "DD-PBE0": 6.3, "HISS": 6.7, "HSE06, relaxed": 6.2}, "range_in_decades": 0.8, "H's_rate_over_D's": 1.1}}, "notes": ["Its rates, and H's over D's (in r²SCAN), count the other saddle given too, while the barrier and the prefactor beside them are those of r²SCAN's highest alone. A height over it is from single points at both saddles, as the search left them, with spin tested only at a narrow gap. Relaxed HSE06 takes HSE06's."]}, {"hop": "the proton moves to another O", "saddles_on_the_way": 5, "at_the_highest": "a rearrangement on the way", "H_moves_Å": [4.68], "film's_change": {"furthest_move": "In by 0.32 Å", "bonds_broken": "1 Zn–O"}, "saddle": {"its_unstable_mode_moves_most": "Zn", "hydrogen": [{"nearest_O_Å": 0.998, "next_O_Å": 1.78, "between_those_O_Å": 2.77, "nearest_O's_metals": "Ga at 1.89 Å (4 O), In at 2.21 Å (5 O)", "Bader_charge_e": 0.61}], "moving_O's_metals": "Ga at 1.80 Å (4 O), Zn at 1.92 Å (4 O)", "atoms_within_3.5_Å_of_the_moving_O_xyz": "O 0.00 0.00 0.00; H 0.63 0.01 1.66; Ga 1.19 -1.30 -0.36; Zn -1.74 -0.66 0.45; Zn -0.31 0.59 -2.64; Ga 2.16 1.43 -0.89; O 0.94 0.07 2.61; O 2.44 -0.34 -1.35; O 1.57 2.53 0.48; O 0.48 -2.58 -1.49; O 0.84 2.06 -2.11; O 2.03 -2.21 0.97; O -1.72 -1.27 2.34; O -2.15 0.59 -2.26; O -3.14 0.85 0.49; O -2.25 -2.47 -0.22; Zn 0.07 3.35 -0.47", "imaginary_wavenumber_cm⁻¹": 80}, "end": {"hydrogen_is": "a hydroxyl", "hydrogen": [{"nearest_O_Å": 0.984, "next_O_Å": 1.82, "between_those_O_Å": 2.77, "nearest_O's_metals": "Ga at 1.92 Å (4 O), In at 2.24 Å (5 O), Zn at 2.49 Å (4 O)", "Bader_charge_e": 0.61}]}, "end_over_the_start_eV": {"r²SCAN": 0.62, "HSE06": 0.6, "DD-PBE0": 0.6, "HISS": 0.55, "HSE06, relaxed": 0.59}, "barrier_eV": {"r²SCAN": 1.05, "HSE06": 1.06, "DD-PBE0": 1.07, "HISS": 1.1, "HSE06, relaxed": 1.06}, "barrier's_range_across_methods": {"eV": 0.05, "percent_of_their_mean": 5}, "zero-point_change_eV": 0.0, "rates": {"100 °C": {"prefactor_THz": 6.3, "log10_of_the_rate_per_second": {"r²SCAN": -1.3, "HSE06": -1.6, "DD-PBE0": -1.7, "HISS": -2.0, "HSE06, relaxed": -1.5}, "range_in_decades": 0.7, "H's_rate_over_D's": 1.1}, "250 °C": {"prefactor_THz": 6.4, "log10_of_the_rate_per_second": {"r²SCAN": 2.7, "HSE06": 2.5, "DD-PBE0": 2.4, "HISS": 2.2, "HSE06, relaxed": 2.6}, "range_in_decades": 0.5, "H's_rate_over_D's": 1.1}, "400 °C": {"prefactor_THz": 6.2, "log10_of_the_rate_per_second": {"r²SCAN": 5.0, "HSE06": 4.8, "DD-PBE0": 4.7, "HISS": 4.6, "HSE06, relaxed": 4.9}, "range_in_decades": 0.4, "H's_rate_over_D's": 1.1}}}, {"hop": "the proton moves to another O", "saddles_on_the_way": 1, "H_moves_Å": [2.17], "film's_change": {"furthest_move": "Zn by 1.13 Å", "move_over_0.5_Å": "1 Zn and 1 O", "bonds_broken": "1 Ga–O and 2 Zn–O", "bonds_made": "1 Zn–O"}, "saddle": {"its_unstable_mode_moves_most": "H", "hydrogen": [{"nearest_O_Å": 1.217, "next_O_Å": 1.25, "between_those_O_Å": 2.46, "nearest_O's_metals": "Ga at 1.91 Å (4 O), Zn at 1.91 Å (4 O), Zn at 2.49 Å (5 O)", "Bader_charge_e": 0.6}], "atoms_within_3.5_Å_of_the_moving_H_xyz": "H 0.00 0.00 0.00; O -0.43 0.48 -1.03; O 0.26 -0.59 1.07; Zn -1.85 0.00 0.96; Zn 1.33 0.90 -1.62; Zn -0.30 -2.36 0.06; O -2.13 -1.51 -0.38; Ga -1.67 -0.64 -1.96; O 2.73 0.00 -0.54; In 2.52 -0.59 1.40; O 1.01 -2.44 -1.31; O -2.75 1.57 0.38; Zn -0.16 -0.70 3.19; O -2.14 -1.11 2.45", "imaginary_wavenumber_cm⁻¹": 959}, "end": {"hydrogen_is": "a hydroxyl", "hydrogen": [{"nearest_O_Å": 0.997, "next_O_Å": 1.75, "between_those_O_Å": 2.74, "nearest_O's_metals": "Zn at 1.95 Å (4 O), Ga at 1.96 Å (4 O)", "Bader_charge_e": 0.59}]}, "end_over_the_start_eV": {"r²SCAN": 0.99, "HSE06": 0.94, "DD-PBE0": 0.92, "HISS": 0.84, "HSE06, relaxed": 0.93}, "barrier_eV": {"r²SCAN": 1.15, "HSE06": 1.13, "DD-PBE0": 1.12, "HISS": 1.08, "HSE06, relaxed": 1.13}, "barrier's_range_across_methods": {"eV": 0.07, "percent_of_their_mean": 6}, "zero-point_change_eV": -0.09, "rates": {"100 °C": {"prefactor_THz": 460.0, "log10_of_the_rate_per_second": {"r²SCAN": -0.9, "HSE06": -0.6, "DD-PBE0": -0.5, "HISS": 0.0, "HSE06, relaxed": -0.6}, "range_in_decades": 1.0, "H's_rate_over_D's": 4.4}, "250 °C": {"prefactor_THz": 170.0, "log10_of_the_rate_per_second": {"r²SCAN": 3.1, "HSE06": 3.4, "DD-PBE0": 3.4, "HISS": 3.8, "HSE06, relaxed": 3.4}, "range_in_decades": 0.7, "H's_rate_over_D's": 3.0}, "400 °C": {"prefactor_THz": 98.0, "log10_of_the_rate_per_second": {"r²SCAN": 5.3, "HSE06": 5.6, "DD-PBE0": 5.6, "HISS": 5.9, "HSE06, relaxed": 5.5}, "range_in_decades": 0.5, "H's_rate_over_D's": 2.4}}}, {"hop": "the proton moves to another O", "saddles_on_the_way": 2, "H_moves_Å": [3.0], "film's_change": {"furthest_move": "O by 0.60 Å", "move_over_0.5_Å": "1 O", "bonds_broken": "1 Zn–O"}, "saddle": {"its_unstable_mode_moves_most": "H", "hydrogen": [{"nearest_O_Å": 1.175, "next_O_Å": 1.3, "between_those_O_Å": 2.43, "nearest_O's_metals": "Zn at 2.00 Å (5 O), Zn at 2.02 Å (4 O), In at 2.31 Å (5 O)", "Bader_charge_e": 0.58}], "atoms_within_3.5_Å_of_the_moving_H_xyz": "H 0.00 0.00 0.00; O 1.01 0.49 -0.36; O -1.27 -0.08 0.26; Zn -0.58 1.19 -1.36; Zn 1.04 0.48 1.66; O 0.80 -1.49 2.00; In -1.41 -2.18 0.73; O 0.39 -2.61 -0.56; O -1.22 -0.52 -2.48; O -0.33 1.48 2.53; Ga 1.80 -2.32 0.64; Zn 0.21 -2.01 -2.43; In -2.57 0.65 1.86; In 3.31 0.48 -0.51; O 2.95 0.99 1.57", "imaginary_wavenumber_cm⁻¹": 1035}, "end": {"hydrogen_is": "a hydroxyl", "hydrogen": [{"nearest_O_Å": 0.974, "next_O_Å": 1.9, "between_those_O_Å": 2.83, "nearest_O's_metals": "In at 2.17 Å (6 O), In at 2.21 Å (6 O), Zn at 2.47 Å (5 O)", "Bader_charge_e": 0.56}]}, "end_over_the_start_eV": {"r²SCAN": 0.68, "HSE06": 0.69, "DD-PBE0": 0.69, "HISS": 0.68, "HSE06, relaxed": 0.68}, "barrier_eV": {"r²SCAN": 1.17, "HSE06": 1.2, "DD-PBE0": 1.22, "HISS": 1.28, "HSE06, relaxed": 1.2}, "barrier's_range_across_methods": {"eV": 0.1, "percent_of_their_mean": 9}, "zero-point_change_eV": -0.11, "rates": {"100 °C": {"prefactor_THz": 510.0, "log10_of_the_rate_per_second": {"r²SCAN": -1.1, "HSE06": -1.6, "DD-PBE0": -1.7, "HISS": -2.5, "HSE06, relaxed": -1.5}, "range_in_decades": 1.4, "H's_rate_over_D's": 5.3}, "250 °C": {"prefactor_THz": 130.0, "log10_of_the_rate_per_second": {"r²SCAN": 2.8, "HSE06": 2.5, "DD-PBE0": 2.4, "HISS": 1.8, "HSE06, relaxed": 2.5}, "range_in_decades": 1.0, "H's_rate_over_D's": 3.2}, "400 °C": {"prefactor_THz": 68.0, "log10_of_the_rate_per_second": {"r²SCAN": 5.1, "HSE06": 4.8, "DD-PBE0": 4.7, "HISS": 4.3, "HSE06, relaxed": 4.8}, "range_in_decades": 0.8, "H's_rate_over_D's": 2.5}}}]}, {"charge": "−1", "start": {"hydrogen_is": "H on metal", "hydrogen": [{"nearest_O_Å": 2.541, "its_metals": "Zn at 1.64 Å (3 O), Zn at 1.76 Å (4 O)", "Bader_charge_e": -0.42}]}, "search": "40 relaxations at neighbouring places, 18 NEBs and 24 saddles", "ionising": "It can give electrons to the conduction band, as it becomes a hydroxyl. In r²SCAN the lowest such way found has its top 0.85 eV over the start. That is only an upper bound, and has no rate, since the band lies well over its true edge at this k-point.", "hops": [{"hop": "H moves among the metals", "saddles_on_the_way": 2, "H_moves_Å": [2.99], "film's_change": {"furthest_move": "O by 1.31 Å", "move_over_0.5_Å": "5 O and 2 In", "bonds_broken": "2 In–O, 1 Ga–O and 1 Zn–O", "bonds_made": "2 In–O and 2 Zn–O"}, "saddle": {"its_unstable_mode_moves_most": "H", "hydrogen": [{"nearest_O_Å": 2.129, "its_metals": "Zn at 1.68 Å (4 O), In at 1.84 Å (4 O)", "Bader_charge_e": -0.36}], "atoms_within_3.5_Å_of_the_moving_H_xyz": "H 0.00 0.00 0.00; Zn -0.60 -0.48 1.49; In -1.51 0.32 -0.99; O 1.31 1.35 -1.01; O -1.63 -1.70 -0.40; O 1.13 0.32 2.10; O -2.13 0.87 1.18; Ga 2.47 -0.08 -1.01; O 1.03 -1.20 -2.19; In 1.65 2.15 0.95; O 2.55 -1.71 -0.14; O -0.21 3.20 0.92; O -1.26 1.06 -2.90; Ga 0.72 -2.91 -1.57; Ga -1.52 2.43 1.93", "imaginary_wavenumber_cm⁻¹": 106}, "end": {"hydrogen_is": "H on metal", "hydrogen": [{"nearest_O_Å": 2.35, "its_metals": "In at 1.74 Å (4 O), Zn at 2.00 Å (4 O)", "Bader_charge_e": -0.39}]}, "end_over_the_start_eV": {"r²SCAN": 0.59, "HSE06": 0.54, "DD-PBE0": 0.55, "HISS": 0.65}, "barrier_eV": {"r²SCAN": 0.81, "HSE06": 0.81, "DD-PBE0": 0.83, "HISS": 0.93, "HSE06, relaxed": 0.81}, "barrier's_range_across_methods": {"eV": 0.12, "percent_of_their_mean": 14}, "repeats": [{"method": "Exact exchange with RPA correlation in our DFT code, on r²SCAN's orbitals, with a screening cutoff of 200 eV and at the same k-point and structures. The program warns of so coarse a mesh, but in one InGaZnO₄ cell a 2×2×2 one moved a level and two barriers by under 0.01 eV (about 1% of a barrier).", "barrier_eV": 0.79}], "zero-point_change_eV": -0.02, "rates": {"100 °C": {"prefactor_THz": 3.6, "log10_of_the_rate_per_second": {"r²SCAN": 1.7, "HSE06": 1.6, "DD-PBE0": 1.4, "HISS": 0.1, "HSE06, relaxed": 1.7}, "range_in_decades": 1.6, "H's_rate_over_D's": 0.9}, "250 °C": {"prefactor_THz": 3.6, "log10_of_the_rate_per_second": {"r²SCAN": 4.8, "HSE06": 4.8, "DD-PBE0": 4.6, "HISS": 3.6, "HSE06, relaxed": 4.8}, "range_in_decades": 1.2, "H's_rate_over_D's": 1.0}, "400 °C": {"prefactor_THz": 3.6, "log10_of_the_rate_per_second": {"r²SCAN": 6.5, "HSE06": 6.5, "DD-PBE0": 6.4, "HISS": 5.6, "HSE06, relaxed": 6.5}, "range_in_decades": 0.9, "H's_rate_over_D's": 1.0}}, "notes": ["At the end, relaxing in HSE06 led to another structure, with a move of 1.7 Å, so that has no value."]}, {"hop": "H moves among the metals", "saddles_on_the_way": 2, "H_moves_Å": [3.84], "film's_change": {"furthest_move": "O by 1.13 Å", "move_over_0.5_Å": "3 O, 1 In and 1 Ga", "bonds_broken": "1 In–O, 1 Ga–O and 1 Zn–O", "bonds_made": "1 In–O and 2 Zn–O"}, "saddle": {"its_unstable_mode_moves_most": "H", "hydrogen": [{"nearest_O_Å": 2.23, "its_metals": "Zn at 1.77 Å (4 O), Zn at 1.83 Å (4 O)", "Bader_charge_e": -0.39}], "atoms_within_3.5_Å_of_the_moving_H_xyz": "H 0.00 0.00 0.00; Zn -0.94 -0.14 1.50; Zn -1.10 0.80 -1.22; O 0.54 1.92 -1.00; O -2.15 -0.60 -0.19; Zn -0.78 -1.86 -1.01; O 1.14 -1.99 -0.71; Ga 0.53 2.48 0.76; O -0.42 1.65 2.16; O 0.03 -1.53 2.33; O 2.71 -0.36 0.86; In 1.75 -2.31 1.35; In 2.92 -0.75 -1.14; O -1.76 -0.03 -3.03", "imaginary_wavenumber_cm⁻¹": 80}, "end": {"hydrogen_is": "H on metal", "hydrogen": [{"nearest_O_Å": 2.32, "its_metals": "Ga at 1.66 Å (4 O), Ga at 2.06 Å (4 O), In at 2.30 Å (5 O)", "Bader_charge_e": -0.49}]}, "end_over_the_start_eV": {"r²SCAN": 0.44, "HSE06": 0.47, "DD-PBE0": 0.49, "HISS": 0.58, "HSE06, relaxed": 0.46}, "barrier_eV": {"r²SCAN": 1.15, "HSE06": 1.21, "DD-PBE0": 1.26, "HISS": 1.49}, "barrier's_range_across_methods": {"eV": 0.34, "percent_of_their_mean": 27}, "zero-point_change_eV": -0.09, "rates": {"100 °C": {"prefactor_THz": 290.0, "log10_of_the_rate_per_second": {"HSE06": -1.9, "DD-PBE0": -2.5, "HISS": -5.6}, "range_in_decades": 3.7, "H's_rate_over_D's": 1.2}, "250 °C": {"prefactor_THz": 190.0, "log10_of_the_rate_per_second": {"HSE06": 2.6, "DD-PBE0": 2.2, "HISS": 0.0}, "range_in_decades": 2.6, "H's_rate_over_D's": 1.2}, "400 °C": {"prefactor_THz": 160.0, "log10_of_the_rate_per_second": {"HSE06": 5.1, "DD-PBE0": 4.8, "HISS": 3.1}, "range_in_decades": 2.0, "H's_rate_over_D's": 1.1}}, "notes": ["At the saddle, in r²SCAN, the highest filled level lies over the conduction edge or within 0.3 eV of it, so in a larger cell the band may take its electrons.", "At the saddle, relaxing in HSE06 led to another structure, with a move of 0.7 Å, so that has no value."]}]}], "note_on_the_runs": "A run of rough relaxations has up to four, with the time of all and the steps of the longest.", "run_times": ["rough r²SCAN relaxations of a search, in our DFT code, 17 runs (169 atoms): 67 to 509 s each on 8 vCPUs (AMD EPYC, Intel Xeon).", "rough r²SCAN bands, with their saddles and descents, in our DFT code, 74 runs (169 atoms): 139 to 2,216 s each on 8 vCPUs (AMD EPYC, Intel Xeon).", "a rough r²SCAN saddle and its descents, in our DFT code, 2 runs (169 atoms): 416 to 452 s each on 4 vCPUs (AMD EPYC, Intel Xeon).", "r²SCAN saddle search and single point, in our DFT code, 7 runs (169 atoms): 257 to 504 s each on 8 vCPUs (AMD EPYC, AMD EPYC 9755, Intel Xeon).", "single points in HSE06, DD-PBE0, HISS, with the search for lower states, in our DFT code, 2 runs (169 atoms): 39 to 40 s each on one H100.", "HSE06 saddle search and single point, in our DFT code (169 atoms): 32 s on one H100.", "r²SCAN relaxation and single point, in our DFT code, 6 runs (169 atoms): 209 to 275 s each on 8 vCPUs (AMD EPYC, AMD EPYC 9755, Intel Xeon).", "HSE06 relaxation and single point, in our DFT code (169 atoms): 23 s on one H100.", "the whole cell's rough r²SCAN force constants, by finite differences, in our DFT code, 6 runs (169 atoms): 155 to 200 s each on one H200.", "the whole cell's rough r²SCAN force constants, by finite differences, in our DFT code, 4 runs (169 atoms): 165 to 192 s each on one H100.", "single points in HSE06, DD-PBE0, HISS, with the search for lower states, in our DFT code, 10 runs (169 atoms): 37 to 119 s each on one H200.", "HSE06 saddle search and single point, in our DFT code, 5 runs (169 atoms): 27 to 82 s each on one H200.", "HSE06 relaxation and single point, in our DFT code, 5 runs (169 atoms): 21 to 33 s each on one H200.", "single point with r²SCAN, then the RPA, in our DFT code, 3 runs (169 atoms): 86 to 92 s each on one H200.", "single point with r²SCAN, then the RPA, in our DFT code (169 atoms): 92 s on one H100.", "single points in r²SCAN, HSE06, DD-PBE0, HISS, with the search for lower states, in our DFT code, 4 runs (169 atoms): 46 to 56 s each on one H100."]}